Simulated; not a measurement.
{"formula": "Y3C", "space_group": "Immm", "property": "a calculation that gave no result", "of": {"calculation": "magnetocrystalline anisotropy", "settings": {"functional": "r2SCAN", "self-consistent": false}}, "method": {"name": "magnetocrystalline anisotropy, for the crystal as relaxed in r²SCAN+rVV10", "program": "dft"}, "notes": ["The remaining notes are on the crystal's structure and ground state.", "r²SCAN+rVV10 can give a metal moments that are too large, or that the real one lacks, and can choose the wrong order."], "structure": {"cell": {"a": 3.63, "b": 5.02, "c": 11.316}, "sites": [["Y", "2a", 0, 0, 0], ["Y", "4i", 0, 0, 0.3515], ["C", "2d", 0.5, 0, 0.5]], "relaxed_in": "r²SCAN+rVV10", "starting_structure": "a calculated one from the Alexandria database"}, "ground_state": {"method": "r²SCAN+rVV10", "program": "dft", "energy_above_hull_meV_per_atom": 51, "magnetic_order": "antiferromagnetic"}, "notes_on_the_results": {"notes": ["The anisotropy is not settled, since the spins' response to spin–orbit coupling could not be solved."]}, "run_times": {"this_calculation": ["r²SCAN single point with force-theorem magnetic anisotropy, stopped by an error (8 atoms, 216 k-points, spin-polarised): 30 s on 16 vCPUs (AMD EPYC)."]}}